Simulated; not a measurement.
{"formula": "ErPtBi", "space_group": "F-43m", "property": "Bader charges", "method": {"name": "r²SCAN, with Bader's analysis of the density", "program": "our DFT code", "known_error": "In our tests on ten compounds of lanthanides with 4f in the core, our DFT code's charge on the lanthanide was 0.03 to 0.08 e higher than VASP's, and no other element's differed by more."}, "notes": ["A Bader charge is not an oxidation state: in a salt it's usually smaller, and in an alloy it also counts how the atoms share the space.", "Our own script averages the atoms' charges, and gives any maximum of the density on a bond between two like atoms of a non-metal or metalloid to those atoms.", "Electrons between the atoms, as in an electride, count as an atom's unless the density has a maximum there.", "The values leave out spin–orbit coupling.", "The remaining notes are on the crystal's structure and ground state.", "Er is calculated as trivalent, with its 4f electrons held in the core, so their moment and levels are left out. Its PAW file is pslibrary's, regenerated with an added f projector that was set by agreement with VASP.", "The ground state's values with spin–orbit coupling are our DFT code's without it, plus the changes that VASP finds in r²SCAN, since our DFT code can't add it with our PAW files that hold 4f electrons in the core."], "caution": "The crystal's structure or ground state is in some doubt; see the notes after the results.", "structure": {"cell": {"a": 6.652}, "sites": [["Er", "4a", 0, 0, 0], ["Pt", "4c", 0.25, 0.25, 0.25], ["Bi", "4b", 0.5, 0.5, 0.5]], "relaxed_in": "r²SCAN", "starting_structure": "a calculated one from the Materials Project"}, "values": {"mean_charges_e": {"Er": 1.68, "Pt": -1.52, "Bi": -0.16}, "mean_basin_volumes_Å3": {"Er": 16.5, "Pt": 27.3, "Bi": 29.8}}, "ground_state": {"method": "r²SCAN", "program": "our DFT code", "energy_above_hull_meV_per_atom": 0, "magnetic_order_without_4f_moments": "none"}, "notes_on_the_results": {"notes": ["The remaining notes are on the crystal's structure and ground state.", "The ground state's bands, in r²SCAN, touch or overlap only slightly, and that functional can close a real gap."]}, "run_times": {"this_property": ["Our DFT code, r²SCAN single point with Bader charges (3 atoms, 14×14×14 k-mesh): 12 s on 4 vCPUs (AMD EPYC)."]}}